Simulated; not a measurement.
{"formula": "EuBrCl2", "space_group": "Pm", "property": "Mössbauer parameters", "of": {"nucleus": "151Eu"}, "method": {"name": "r²SCAN+rVV10", "program": "dft", "known_error": "In our tests its isomer shifts missed 26 measured ones by 1.3 mm/s on average, of a range of 14."}, "notes": ["The parameters are for atoms at rest. Velocities are for the γ ray of 21.54 keV. The coupling is eQVzz, for the ground level's tabulated quadrupole moment Q of +903 mb (Stone, IAEA, INDC(NDS)-0833, 2021). A site's number counts its element's sites in the structure's order.", "The isomer shift is against EuF₃, from the density at the nucleus by a straight line that is fitted to the measured shifts of 26 sites. It spreads the shifts of Eu(II) about half as widely again as they are measured. For Eu(III) it has held only in oxides and a fluoride. Beside Cl and Br, r²SCAN left that ion partly divalent, and its shift 4 mm/s too low. We haven't compared this nucleus's calculated couplings with measured ones.", "Spin–orbit coupling is left out, which can move the gradients at and beside Eu. In our tests it moved some heavy elements' by next to nothing, and Bi's in Bi₂Se₃ by over half.", "The gradients are those of the magnetic state, whose order, uneven filling of the orbitals or slight distortion can give a site a gradient or an asymmetry that the structure's symmetry forbids.", "In a metal, Eu that is really trivalent or of intermediate valence can come out too nearly divalent, with a shift that is several mm/s too low.", "The remaining notes are on the crystal's structure and ground state.", "r²SCAN can make the volume of a compound of divalent Eu 5% too small. It also binds trivalent Eu too weakly, by about 0.6 eV for each Eu atom beyond its usual error, in our test against measurement."], "caution": "The crystal's structure or ground state is in some doubt; see the notes after the results.", "structure": {"cell": {"a": 7.521, "b": 4.238, "c": 7.523, "beta": 118.83}, "sites": [["Eu", "1a", 0, 0, 0], ["Eu", "1b", 0.33, 0.5, 0.6777], ["Br", "1a", 0.0219, 0, 0.4119], ["Br", "1a", 0.573, 0, 0.6101], ["Cl", "1a", 0.3618, 0, 0.9462], ["Cl", "1b", 0.2578, 0.5, 0.2442], ["Cl", "1b", 0.7402, 0.5, 0.0111], ["Cl", "1b", 0.9755, 0.5, 0.7337]], "relaxed_in": "r²SCAN+rVV10", "starting_structure": "a guess, made by putting other elements into another crystal's structure, and relaxing or resizing it with learned potentials"}, "values": {"sites": {"Eu1": {"isomer_shift_mm_per_s": -3.3, "quadrupole_coupling_mm_per_s": null}, "Eu2": {"isomer_shift_mm_per_s": -3.3, "quadrupole_coupling_mm_per_s": null}}, "mean_isomer_shift_mm_per_s": -3.3}, "ground_state": {"method": "r²SCAN+rVV10", "program": "dft", "energy_above_hull_meV_per_atom": 80, "magnetic_order": "ferromagnetic"}, "notes_on_the_results": {"notes": ["At Eu1 the calculation gives a quadrupole coupling eQVzz of −9.04 mm/s, from Vzz = −7.19 along b and η = 0.62, with Vzz in 10²¹ V/m².", "At Eu2 the calculation gives a quadrupole coupling eQVzz of +6.32 mm/s, from Vzz = +5.03 at 51° to its shortest bond (to Cl) and η = 0.70, with Vzz in 10²¹ V/m².", "No quadrupole coupling is given as a value, since the f shell isn't half full, and this calculation can't be relied on for which of its orbitals are filled.", "No hyperfine field is given, since in our tests at Eu and Gd its contact part was 3 to 8 times the whole measured field.", "The remaining notes are on the crystal's structure and ground state.", "Its Eu has a moment of about 6 μB, which marks it as trivalent, or nearly so. The real trivalent ion has no moment in its ground state, since its orbital moment, which is left out here, cancels its spin. r²SCAN+rVV10 also puts its one empty majority-spin 4f level at or just above the Fermi level, which closes any real gap or makes it far too narrow.", "r²SCAN puts europium's filled 4f states too high, which often closes a gap, and then makes its magnetic order unreliable. In that functional the crystal's electrons nearly fill whole bands, so the real one may well be a semiconductor.", "r²SCAN+rVV10 can choose the wrong magnetic order in a metal."]}, "run_times": {"this_property": ["r²SCAN+rVV10 single point with electric field gradients, 2 runs (8 atoms, spin-polarised): 6.9 min (960 k-points) and 8.0 min (1,920 k-points) on 16 vCPUs (Intel Xeon)."]}}